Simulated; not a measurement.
{"formula": "K2Ba(CO3)2", "space_group": "R-3m", "property": "spin–orbit splittings at the band edges", "method": {"name": "r²SCAN with spin–orbit coupling", "program": "dft", "known_error": "In our tests on 11 semiconductors with no atom heavier than tellurium, r²SCAN's split-off energies were typically 5% under the measured ones (in Carrier and Wei, arXiv:cond-mat/0403409), while its gaps are usually too narrow, and its spin splittings have had only one test against measurement (Sakano et al., arXiv:1205.3005)."}, "notes": ["The bands, and so the gap, were made self-consistent with spin–orbit coupling, with no atom moved.", "The crystal has an inversion, which with time reversal keeps every level twofold, so no band's spins are split.", "The remaining notes are on the crystal's structure and ground state.", "The gap in r²SCAN is typically 20 to 30% too narrow, by our tests."], "values": {"r²SCAN_gap_without_the_coupling_eV": 3.83, "r²SCAN_gap_with_the_coupling_eV": 3.83, "valence_top_at": "Γ", "conduction_bottom_at": "Γ", "valence_spin_splitting_meV": 0, "valence_spin_splitting_coefficient_α_eV_Å": 0, "conduction_spin_splitting_meV": 0, "conduction_spin_splitting_coefficient_α_eV_Å": 0}, "structure": {"cell": {"a": 5.514, "c": 20.338}, "sites": [["K", "6c", 0, 0, 0.1978], ["Ba", "3a", 0, 0, 0], ["C", "6c", 0, 0, 0.424], ["O", "18h", 0.135, 0.865, 0.5761]], "relaxed_in": "r²SCAN", "starting_structure": "a calculated one, made by putting other elements into a structure from the Materials Project or the Crystallography Open Database and relaxing it with the learned potential PET-OMat"}, "ground_state": {"method": "r²SCAN", "program": "dft", "energy_above_hull_meV_per_atom": 36, "magnetic_order": "none"}, "notes_on_the_results": {"notes": ["Without the coupling, neither edge is a threefold level that lies clear of the other bands, so no split-off energy is given."]}, "run_times": {"this_property": ["r²SCAN+SOC single point with band energies (11 atoms, 4×4×4 k-mesh, with a search for the band edges over many further k-points): 8 s on 16 vCPUs (Intel Xeon)."]}}